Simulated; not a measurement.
{"formula": "La4Ti3O12", "space_group": "P-1", "property": "band gap under pressure", "method": {"name": "r²SCAN, from cells of slightly less and more volume with the shape and atoms relaxed, at 0 K", "program": "dft", "known_error": "In our tests of r²SCAN on nine mostly stiff crystals without moments, the gap's dE/d ln V was on average 1.0 eV from the measured one and its dE/dP 7 meV per GPa, though a soft crystal's error per GPa can be many times that."}, "notes": ["The remaining notes are on the crystal's structure and ground state.", "The gap in r²SCAN is typically 20 to 30% too narrow, by our tests."], "caution": "Some of these results are doubtful; see the notes after them.", "structure": {"cell": {"a": 5.537, "b": 5.646, "c": 7.913, "alpha": 91.42, "beta": 90.72, "gamma": 90.51}, "sites": [["La", "2i", 0.0113, 0.5392, 0.2678], ["La", "2i", 0.4891, 0.069, 0.2729], ["Ti", "1a", 0, 0, 0], ["Ti", "1b", 0, 0, 0.5], ["Ti", "1e", 0.5, 0.5, 0], ["O", "2i", 0.0777, 0.0104, 0.7569], ["O", "2i", 0.176, 0.2864, 0.4653], ["O", "2i", 0.2194, 0.2765, 0.0457], ["O", "2i", 0.2731, 0.7849, 0.0469], ["O", "2i", 0.2837, 0.8242, 0.4575], ["O", "2i", 0.412, 0.5158, 0.7732]], "relaxed_in": "r²SCAN", "starting_structure": "a calculated one from the Materials Project"}, "values": {"gap_slope_with_pressure_meV_per_GPa": -9.0, "gap_slope_with_log_volume_eV": 1.14, "least_direct_gap_slope_with_log_volume_eV": null, "hydrostatic_bulk_modulus_GPa": 127}, "ground_state": {"method": "r²SCAN", "program": "dft", "energy_above_hull_meV_per_atom": 84, "band_gap_eV": 2.3, "magnetic_order": "none"}, "notes_on_the_results": {"notes": ["With 2% less and more volume (steps of 0.02 in ln V), and the shape and atoms relaxed, the pressure changes by +2.65 and −2.43 GPa, which is a bulk modulus of 127 GPa. Each 1% of volume changes a by 0.24%, b by 0.51% and c by 0.25%, and the angles too.", "The r²SCAN gap changes by −26 meV when squeezed and by +20 meV when stretched, so dE/d ln V is 1.14 eV and dE/dP is −9.0 meV per GPa.", "The least direct gap changes by −32 meV when squeezed and by +22 meV when stretched. Those make no single slope. The squeezed side alone gives a dE/d ln V of 1.59 eV and the stretched side 1.11, and neither counts as a result.", "The remaining notes are on the crystal's structure and ground state.", "Another structure of this formula, a measured one (COD 1526720) in space group R-3, lies 75 meV per atom below the crystal."]}, "run_times": {"this_property": ["r²SCAN relaxation in a fixed cell, 11 runs (19 atoms, 150 k-points): from 13 s (1 step) to 61 s (4 steps) on 16 vCPUs, summing to 5.7 min.", "r²SCAN single point with band energies, 3 runs (19 atoms, 36 k-points): from 7 s (bands at 63 k-points) to 15 s (bands at 95 k-points) on 16 vCPUs (AMD EPYC), summing to 33 s.", "Together these used 1.7 vCPU-hours."]}}